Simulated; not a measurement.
{"material": "amorphous B₅₀N₃₀Si₁₄H₆ at 2.748 g/cm³", "family": "covalent amorphous films", "design": {"base": "B", "second": "Si", "second_percent": 14, "third": "N", "third_percent": 30, "fourth": "H", "fourth_percent": 6, "packing": 96}, "nominal_atomic_percent": {"B": 50.0, "H": 6.0, "N": 30.0, "Si": 14.0}, "method": "Learned potentials (NEPs) cooled 6 melts of about 104 atoms (starting temperature 3500 to 4000 K) at 7.6 to 140 K/ps, at the design's density. Of several coolings of each, the amorphous one of lowest energy was annealed by the learned potential PET-MAD. The amorphous ones were 6 from NEP89. r²SCAN+rVV10 then relaxed each glass's atoms at 0 K. Springs hindered gas molecules from forming while it was hot, and where there is Si they also hinder any O from bonding to C or H. The density is an input. So fast a quench leaves far more dangling bonds than a real film has, and the composition may really crystallise or unmix. VASP then calculated the cells in r²SCAN+rVV10 at one k-point, without spin. A cell counts as relaxed if no force is over 0.15 eV/Å. A learned potential proposes how the ions follow a strain or a field, and directions in which it slides are pinned. That can leave one cell's modulus a fifth too high. The moduli are Voigt's averages, an upper bound. Neighbours are counted within 0.4 Å of the sum of their covalent radii but not across four-membered rings, and their means are over the atoms other than hydrogen. The mean bond length averages each kind of bond's median, and leaves out bonds to hydrogen. The formation energy is from the elements' crystals and molecules, whose runs had their own cutoff and k-meshes, with no correction. The electrons' responses are plain r²SCAN's. The spectrum is of independent electrons on a finer mesh, with the empty bands raised by HSE06's shift. The index is at 633 nm, from ε∞ in a finite field, with that spectrum's dispersion. A defect's absorption can pull a cell's index below √ε∞.", "check_against_measurements": {"summary": "Against measurements on deposited films, at their measured densities, this method's mean error, and its root-mean-square error in a change, were: Young's modulus 15% high and 31% (9 cases, and 4 with no value); index 31% high and 76% (10 cases, and 7 with no value); dielectric constant κ 4% low and 23% (13 cases, and 1 with no value). Over amorphous materials of all sorts, they were 1% high and 2% for 50 bond lengths, and 1% high and 13% for 53 coordination numbers. The index did no better than predicting no change. No formation energy or thermal conductivity was compared.", "properties": {"Young's modulus": {"bar": "missed, with an error in a change of 31%, against a bar of 22% and 143% for predicting no change", "least_change_taken_as_resolved": "37%"}, "dielectric constant κ": {"bar": "missed, with an error in a change of 23%, against a bar of 15% and 40% for predicting no change", "least_change_taken_as_resolved": "27%"}, "mean bond length": {"bar": "missed, with an error in a change of 2.7% among films, against a bar of 2% and 22% for predicting no change", "least_change_taken_as_resolved": "4%"}, "mean coordination number": {"bar": "missed, with an error in a change of 13% (15% among films), against a bar of 10% and 69% for predicting no change", "least_change_taken_as_resolved": "17%"}}, "failed": {"refractive index": "an error in a change of 76%, against a bar of 3.5% and 18% for predicting no change"}}, "density_g_per_cm3": {"mean": 2.748, "standard_error": 0.0, "cells": 6}, "youngs_modulus_gpa": {"mean": 303.596, "standard_error": 5.665, "cells": 6}, "refractive_index": {"mean": 2.85, "standard_error": 0.094, "cells": 3}, "static_dielectric_constant": {"mean": 13.776, "standard_error": 0.227, "cells": 2}, "mean_coordination": {"mean": 4.123, "standard_error": 0.018, "cells": 6}, "mean_bond_length_angstrom": {"mean": 1.717, "standard_error": 0.002, "cells": 6}, "formation_energy_ev_per_atom": {"mean": -0.365, "standard_error": 0.014, "cells": 6}, "pressure_gpa": {"mean": 4.769, "standard_error": 0.471, "cells": 6}, "reuss_lower_bound_on_youngs_modulus_gpa": 290.345, "neighbours": {"B": {"B": {"number": 2.462, "median_distance_angstrom": 1.768}, "H": {"number": 0.109, "median_distance_angstrom": 1.224}, "N": {"number": 1.426, "median_distance_angstrom": 1.502}, "Si": {"number": 0.487, "median_distance_angstrom": 2.03}}, "H": {"B": {"number": 0.919, "median_distance_angstrom": 1.224}, "N": {"number": 0.243, "median_distance_angstrom": 1.029}, "Si": {"number": 0.081, "median_distance_angstrom": 1.638}}, "N": {"B": {"number": 2.38, "median_distance_angstrom": 1.502}, "H": {"number": 0.048, "median_distance_angstrom": 1.029}, "Si": {"number": 0.93, "median_distance_angstrom": 1.767}}, "Si": {"B": {"number": 1.747, "median_distance_angstrom": 2.03}, "H": {"number": 0.034, "median_distance_angstrom": 1.638}, "N": {"number": 2.0, "median_distance_angstrom": 1.767}, "Si": {"number": 0.69, "median_distance_angstrom": 2.375}}}, "notes_on_the_results": {"remarks": ["Cell 2 gave no response to a field. Its ε∞ was very uneven or far too large, as a level in the gap can make it, and is left out.", "Cell 3 gave no ions' response. The learned potential, which proposes the ions' moves, kept sliding into other minima.", "HSE06's highest filled and lowest empty levels at Γ, which may be a defect's, lie 1.36, 0.86, 1.08, 1.08 eV apart in the cells. It puts the six levels on each side of the gap 0.58 eV further apart, on average, than r²SCAN does.", "The cells' own indices are 2.874, 2.685, 2.998.", "These cells' mean spectrum absorbs at the index's wavelength (α is about 100,000 cm⁻¹), so that figure is the real part."]}, "run_times": ["melt and quenches on learned NEPs in LAMMPS, and an anneal on PET-MAD-S 1.6, 6 runs (102 to 107 atoms): 5,019 to 6,619 s each on 4 vCPUs (AMD EPYC).", "r²SCAN+rVV10 relaxation in VASP, 6 runs (102 to 107 atoms): 607 to 1,612 s each on 16 vCPUs (AMD EPYC).", "r²SCAN response to a field in VASP, 4 runs (102 to 107 atoms): 777 to 1,302 s each on 16 vCPUs (AMD EPYC).", "r²SCAN+rVV10 force constants in VASP, 3 runs (102 to 105 atoms): 652 to 979 s each on 16 vCPUs (AMD EPYC).", "r²SCAN+rVV10 elastic constants in VASP, 6 runs (102 to 107 atoms): 498 to 1,426 s each on 16 vCPUs (AMD EPYC, Intel Xeon).", "HSE06 levels in VASP, 4 runs (102 to 107 atoms): 45 to 70 s each on 16 vCPUs (AMD EPYC, Intel Xeon).", "r²SCAN optical spectrum in VASP, 4 runs (102 to 107 atoms): 193 to 351 s each on 16 vCPUs (AMD EPYC, Intel Xeon).", "r²SCAN+rVV10 force constants in VASP, with no result: 715 s on 16 vCPUs (AMD EPYC)."]}